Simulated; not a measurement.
{"step": "SiClN(CH3)2* → SiN(CH3)2* + Cl*", "face": "tetragonal MoSi₂(112)", "about": "Part of a network of reactions for the thermal atomic layer deposition of MoSi2 on itself. The slab was cut from the crystal at rev-vdW-DF2's lattice (a = 3.215, c = 7.867 Å), and is 8.3 Å thick, with its lowest 57% of atoms held and Si outermost. In rev-vdW-DF2 it had the lowest surface energy of 19 endings of 9 low-index faces that aren't polar, each in its smallest cell, at chemical potentials midway between those of the film's equilibria with its two neighbouring solids. In rev-vdW-DF2's tests of this slab with Cl, CO and an adatom, a finer k-mesh than the energies' moved an energy of adsorption by up to 0.02 eV (1.8%), a wider cell (where the site was the same) by 0.03 eV (2.3%), and more held layers by 0.09 eV (7.4%), where the percentages are of those energies' mean size. Its outer atoms shift off their symmetric places, in patterns that lie within 0.02 eV a cell of one another. The film is taken to be this form of the crystal, though it may grow in another, or be amorphous.", "method": "Plane-wave PAW DFT in our DFT code. rev-vdW-DF2 made the structures and vibrations, from starts that learned potentials proposed, and r²SCAN+rVV10, optB88-vdW and RPBE are single points on those structures. optB88-vdW is close kin to rev-vdW-DF2, so their agreement shows little, and RPBE has no dispersion, so it binds large fragments too weakly. A star marks what is adsorbed. Each fragment is alone in its cell on a clean face, where a film that grows is crowded and rough. Energies are electronic, with no zero-point energy unless they say so. The slab is Mo24Si60, with its lowest 48 atoms held, in a cell of 1.24 nm² by 27.5 Å, with a dipole correction. Its k-mesh is 2×2 shifted for structures and 3×3 for energies, which are extrapolated from a Gaussian smearing of 0.2 eV. Each energy had a search for lower electronic states. rev-vdW-DF2's also tested for a magnet, and the other methods have spin only where it found one. Wavenumbers are with the slab held still, so by the reduced mass the stretch of a bond to one of its atoms is too low, by up to about half where that atom is much the lighter. Reactants and products are each at their lowest found, and apart, from runs that aren't among those timed here. Atoms count as bonded within 1.22 times the sum of their covalent radii plus 0.1 Å, and hollows of different stacking aren't told apart.", "search": "The learned potential PET-MAD began 18 scans and 40 guesses with the bonds half made, and refined the lowest, which it also tried at 24 other places. Another learned potential climbed from 32 copies of the lowest tops. DFT tried 3 of the lowest paths, and a lower one may exist. Moves between sites and conformers are taken to be faster than the step. One calculator jumped between all these structures, which is the likely cause of any warning on its trajectory's energy.", "known_errors": ["Against 15 barriers of small molecules on Ru, Rh, Ir and NiAl, derived from measurements (three are those of functionals that match molecular beams, one of them RPBE), the mean absolute error was 0.41 eV (46% of the mean size) in rev-vdW-DF2, 0.50 (55%) in r²SCAN+rVV10, 0.35 (39%) in optB88-vdW and 0.16 (18%) in RPBE. On average rev-vdW-DF2 put the 7 from the gas 0.56 eV (77%) too low, the 5 splittings on the surface 0.29 eV (31%) too low and the 3 recombinations 0.28 eV (22%) too high. In rev-vdW-DF2, 29 differences between them of over 0.2 eV (0.87 on average) were 58% off, and 86% had the right sign. So rev-vdW-DF2 missed our pass mark (0.2 eV and 25%, with differences under 50% off and 85% right in sign). RPBE met it. Trends between faces are barely tested. No measured case had a halogen, a precursor or a large ligand, or was on Mo or a silicide.", "A random 162 steps were searched again on PET-MAD alone, about three times as hard and from another seed. In rev-vdW-DF2 its top was over 0.1 eV lower (about 14% of a typical barrier) in 24, and that much higher in 11. Only 10 of the lower ones were converged saddles that lead to the products, and those were at most 0.5 eV lower.", "As a test of the program alone, VASP made r²SCAN+rVV10 single points on the same structures for 1099 steps of smaller fragments without spin. Its barriers differed from our DFT code's by a mean 0.004 eV (0.6% of their mean size), and by at most 0.03."], "outcome": "The top is a saddle that was converged on DFT's forces, with a negative curvature along its mode. DFT relaxations from its two sides gave the structures before and after it. Those could stop at 0.05 eV/Å, so either may be a shelf and no true minimum.", "top_above_the_reactants_eV": {"rev-vdW-DF2": 0.43, "r²SCAN+rVV10": 0.55, "optB88-vdW": 0.46, "RPBE": 0.42, "range": "0.13 eV, 28% of their mean size (0.12 eV without RPBE)"}, "reaction_energy_eV": {"rev-vdW-DF2": -0.08, "r²SCAN+rVV10": 0.03, "optB88-vdW": -0.08, "RPBE": -0.19, "range": "0.22 eV, of values near zero (0.11 eV without RPBE)", "signs": "too near zero to tell"}, "rates": {"about": "By transition-state theory, at kT/h over the highest in free energy of the top and the two sides, with no tunnelling, diffusion or count of equivalent paths. Where two fragments meet, a constant is per site, and is to be multiplied by both coverages. The adsorbate's atoms vibrate harmonically on a rigid slab, with imaginary modes and those under 50 cm⁻¹ raised to that, which understates the entropy of what is loosely bound.", "°C": [200, 300, 400], "forward": {"rev-vdW-DF2_zero_point_change_to_the_top_eV": -0.03, "rev-vdW-DF2_prefactor_over_the_top_at_300_°C_per_s": "3.9e+12", "log10_rate_constant_per_s": {"rev-vdW-DF2": [8.3, 9.1, 9.6], "r²SCAN+rVV10": [6.9, 8.0, 8.7], "optB88-vdW": [8.0, 8.8, 9.4], "RPBE": [8.4, 9.2, 9.7], "range": [1.5, 1.2, 1.0], "range_without_RPBE": [1.4, 1.1, 0.9]}}, "backward": {"rev-vdW-DF2_zero_point_change_to_the_top_eV": 0.01, "rev-vdW-DF2_prefactor_over_the_top_at_300_°C_per_s": "1.5e+12", "log10_rate_constant_per_s": {"rev-vdW-DF2": [6.6, 7.6, 8.3], "r²SCAN+rVV10": [6.5, 7.5, 8.2], "optB88-vdW": [6.3, 7.3, 8.1], "RPBE": [5.6, 6.8, 7.6], "range": [1.0, 0.8, 0.7], "range_without_RPBE": [0.3, 0.3, 0.2]}}}, "in_rev-vdW-DF2": {"apart": {"SiClN(CH3)2*": "N to 1 Si; Si to 1 Mo and 2 Si", "SiN(CH3)2*": "N to 1 Si; Si to 1 Mo and 2 Si", "Cl*": "Cl to 1 Si"}, "along_the_path": {"before": {"eV_against_the_top_on_the_structures_mesh": -0.41, "parting_Si10–Cl11_Å": 2.1, "bonded": "N to 1 Si; Si to 1 Mo and 2 Si"}, "top": {"eV_against_the_top_on_the_structures_mesh": 0.0, "parting_Si10–Cl11_Å": 2.34, "bonded": "N to 1 Si; Si to 1 Mo and 2 Si; Cl to 1 Si"}, "after": {"eV_against_the_top_on_the_structures_mesh": -0.56, "parting_Si10–Cl11_Å": 3.29, "bonded": "N to 1 Si; Si to 1 Mo and 2 Si; Cl to 1 Si"}}, "at_the_top": {"bonds_to_the_slab_Å": {"N5–Si(s)": [1.95], "Si10–Si(s)": [2.33, 2.68], "Si10–Mo(s)": [2.48], "Cl11–Si(s)": [2.62]}, "own_bonds_Å": {"C1–N5": 1.49, "N5–C6": 1.48, "N5–Si10": 1.93, "Si10–Cl11": 2.34}, "bader_charge_e": -0.61, "bader_charges_e": {"C1": 0.28, "N5": -1.5, "C6": 0.29, "Si10": 0.79, "Cl11": -0.65}, "work_function_eV": {"clean": 4.58, "with_it": 3.98}, "d_band_centre_of_the_bonded_atoms_when_clean_eV": -0.28, "largest_move_of_a_slab_atom_Å": 0.56, "wavenumbers_cm-1": "95i 62 91 126 163 174 207 218 238 278 294 338 383 432 500 876 1005 1074 1102 1141 1201 1384 1409 1420 1425 1440 1443 2929 2932 3000 3001 3017 3027", "structure_Å": "C1 0.00 0.00 2.63; H2 -0.10 -0.58 3.57; H3 0.28 1.04 2.87; H4 0.79 -0.45 2.01; N5 -1.29 -0.01 1.89; C6 -2.35 0.65 2.70; H7 -2.10 1.71 2.84; H8 -3.32 0.57 2.19; H9 -2.42 0.16 3.68; Si10 -1.78 -1.71 1.13; Cl11 -3.53 -2.53 2.45; Si(s) -1.15 0.67 0.07; Mo(s) -2.59 -1.20 -1.16; Si(s) -0.03 -2.14 -0.36; Si(s) -4.32 -2.60 -0.05"}}, "run_times": ["a search for a fragment's poses with the learned potential PET-MAD (95 atoms): 948 s on 16 vCPUs (AMD EPYC).", "a search for a step's saddles with the learned potential PET-MAD (95 atoms): 1,673 s on 16 vCPUs (AMD EPYC).", "rev-vdW-DF2 search for a saddle and its ends in our DFT code, with the learned potential PET-MAD choosing the steps, 2 runs (95 atoms): 693 to 1,284 s each on 16 vCPUs (AMD EPYC).", "rev-vdW-DF2 relaxation of a slab in our DFT code (84 atoms): 23 s on 16 vCPUs (AMD EPYC).", "rev-vdW-DF2 single point on a slab in our DFT code, with a search for lower electronic states, 3 runs (84 to 95 atoms): 18 to 348 s each on 16 vCPUs (AMD EPYC).", "r²SCAN+rVV10 single point on a slab in our DFT code, with a search for lower electronic states, 2 runs (84 to 95 atoms): 123 to 216 s each on 16 vCPUs (AMD EPYC).", "optB88-vdW single point on a slab in our DFT code, with a search for lower electronic states, 2 runs (84 to 95 atoms): 34 to 65 s each on 16 vCPUs (AMD EPYC).", "RPBE single point on a slab in our DFT code, with a search for lower electronic states, 2 runs (84 to 95 atoms): 23 to 50 s each on 16 vCPUs (AMD EPYC).", "searches for saddles and their ends with a learned potential, and not DFT (95 atoms): 25 s on one shared H100.", "rev-vdW-DF2 force constants of an adsorbate by finite differences in our DFT code, 2 runs (95 atoms): 672 to 758 s each on 16 vCPUs (AMD EPYC)."]}